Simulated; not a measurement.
{"formula": "SrGa3(BO3)4", "space_group": "R32", "property": "surface energy and work function", "of": {"face": "(0 1 -1 2)", "termination": "GaB, with 2 O at 0.15 Å beneath it as cut"}, "method": {"name": "r²SCAN on a slab", "program": "dft", "known_error": "In our r²SCAN tests on four faces of Fe and Ni, work functions were 0.25 to 1.0 eV too low, and Fe's mean surface energy matched measurement; other magnets' are untested."}, "notes": ["The slab was started in the crystal's magnetic order, and no other was tried at the face.", "The surface stress is rough: in our test on one face of a metal, it went from 0.8 to 1.9 N/m with the mesh and the thickness.", "The cut breaks 10.4 Ga–O (1.91 to 2.02 Å), 3.5 B–O (1.39 Å) and 3.5 Sr–O (2.47 Å) bonds per nm², for the two new faces together.", "The slab is bare and stoichiometric. A learned potential (PET-OMat) chose its cut and starting positions, from which r²SCAN relaxed it, with its middle held. A reconstruction may have been missed, and no other thickness was tried.", "The remaining notes are on the crystal's structure and ground state.", "Without a U, r²SCAN can turn an insulating oxide or halide with moments into a metal.", "r²SCAN can give a metal moments that are too large, or that the real one lacks, and can choose the wrong order."], "caution": "Some of these results are doubtful; see the notes after them.", "structure": {"cell": {"a": 9.497, "c": 7.665}, "sites": [["Sr", "3a", 0, 0, 0], ["Ga", "9d", 0.5547, 0, 0], ["B", "3b", 0, 0, 0.5], ["B", "9e", 0.442, 0, 0.5], ["O", "9e", 0.5889, 0, 0.5], ["O", "9e", 0.855, 0, 0.5], ["O", "18f", 0.0302, 0.2204, 0.1944]], "relaxed_in": "r²SCAN", "starting_structure": "a calculated one from the Alexandria database", "slab": {"atoms": 60, "thickness_A": 10.4, "surface_cell": {"a": 6.05, "b": 9.5, "gamma": 90.0}}}, "values": {"surface_energy_J_per_m2": 0.84, "work_function_eV": 6.61, "tensile_surface_stress_averaged_over_directions_N_per_m": 2.0, "outer_atoms_move_out_from_slab_middle_A": {"B": 0.11, "Ga": -0.28}}, "ground_state": {"method": "r²SCAN", "program": "dft", "energy_above_hull_meV_per_atom": 84, "magnetic_order": "ferromagnetic", "kind_of_order_is_decided_in_this_method": false}, "notes_on_the_results": {"notes": ["Those differ slightly, which adds to the error of any difference between the runs, and can by itself fail a check.", "Relaxing forms new B–O bonds of 1.35 Å in place of severed ones.", "It moves O atoms by up to 2.6 Å, so the values are of a face that has rearranged, and may no longer end as it was cut.", "Another cut of this face gives 0.81 J/m².", "The remaining notes are on the crystal's structure and ground state.", "The magnetic order is undecided, since a rougher run with opposed spins, which are slight within the atomic spheres, ended near or below parallel spins and wasn't followed up.", "The ground state's Fermi level lies about 0.2 eV below a gap of about 5.2 eV, with 1 hole between them for every 20 atoms. A functional without exact exchange, or a high symmetry, can spread out a carrier that the real crystal traps."]}, "run_times": {"this_property": ["The learned potential PET-OMat, first guess at the structure, which DFT may not use (20 atoms): 12 s on 4 vCPUs (Intel Xeon).", "The learned potential PET-OMat, screening and relaxations of candidate slabs, 4 runs: from 1.7 min (at most 96 atoms, 1 face) to 20 min (at most 200 atoms, 7 faces) on 16 vCPUs, summing to 31 min.", "r²SCAN relaxation in a fixed cell (80 atoms, 20 k-points, spin-polarised, cell with vacuum, 23 steps): 72 min on 16 vCPUs (AMD EPYC).", "r²SCAN single point, 9 runs (spin-polarised): from 90 s (20 atoms, 1,008 k-points) to 9.3 min (80 atoms, 48 k-points, cell with vacuum) on 16 vCPUs, summing to 31 min.", "r²SCAN single point with band energies (80 atoms, 48 k-points, bands at 17 k-points, spin-polarised, cell with vacuum): 7.2 min on 16 vCPUs (Intel Xeon).", "r²SCAN relaxation in a fixed cell, 4 runs (spin-polarised, cell with vacuum): from 2.4 min (60 atoms, 24 k-points, 8 steps) to 4.5 min (40 atoms, 36 k-points, 6 steps) on 16 vCPUs, summing to 14 min.", "Together these used 41 vCPU-hours.", "These runs were for 5 cuts of its faces together."]}}